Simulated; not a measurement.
{"formula": "KVO2(SeO4)·3H2O", "space_group": "P2_1", "property": "orbital make-up of the electronic states", "method": {"name": "r²SCAN, with Löwdin's projections of the states", "program": "our DFT code", "known_error": "In our tests on 61 crystals, our DFT code and VASP agreed within 0.05 eV on a centre and 1 point on a share nine times in ten, but another choice of orbitals often changes a share by 10 to 60% of itself, and typically moves a centre by 0.1 eV, or by 0.3 for an early metal's d and 0.7 for a metal's p."}, "notes": ["Our DFT code projects the states on free atoms' orbitals, made orthogonal by Löwdin's method, and our own script averages over energy, so counts and shares are approximate.", "A shell's centre is the mean energy of the middle 80% of its filled states, over all its element's atoms, and its marks are the means around their 10% and 90% points. Its count includes its share of the bonds, so a formally empty shell has one too.", "What a shell has below the lowest energy that is counted, as in the 2s bands of N, O and F, is left out, so its count can be short.", "Energies are from the valence-band top, and states are counted down to −12 eV, or −17 for K 3p. A shell may have gaps between its marks, so its centre is a mean and needn't be a level. Weight in a distant band can pull a mark far out, and the centre too.", "The shares of the highest filled and the lowest empty state are means over any states that are degenerate with them. Those within 0.3 eV can differ, since a flatter band nearby can outweigh that state.", "The rest of the states lies in shells that aren't named, such as most elements' outer s, or in no orbital, as between the atoms. Most metals' empty p shells aren't projected on, so their neighbours' counts and shares take in part of that weight.", "These states are calculated without spin–orbit coupling, which would split Se 4p.", "The remaining notes are on the crystal's structure and ground state.", "In a chromate or an alkali metal's vanadate, the gap in r²SCAN can be too wide, as four were by 15 to 23% in our tests."], "values": {"filled_shells": {"K 3p": {"electrons_per_atom": 6.0, "centre_eV": -10.46, "lower_mark_eV": -10.5, "upper_mark_eV": -10.4}, "V 3d": {"electrons_per_atom": 2.9, "centre_eV": -2.62, "lower_mark_eV": -4.8, "upper_mark_eV": -1.3}, "H 1s": {"electrons_per_atom": 0.4, "centre_eV": -6.31, "lower_mark_eV": -7.0, "upper_mark_eV": -3.5}, "Se 4p": {"electrons_per_atom": 1.4, "centre_eV": -5.44, "lower_mark_eV": -6.2, "upper_mark_eV": -3.1}, "O 2p": {"electrons_per_atom": 4.9, "centre_eV": -2.45, "lower_mark_eV": -6.3, "upper_mark_eV": -0.4}}, "shares_within_0.3_eV_of_the_valence_band_top_percent": {"O 2p": 98, "the rest": 1}, "shares_within_0.3_eV_of_the_conduction_band_bottom_percent": {"V 3d": 67, "O 2p": 23, "H 1s": 1, "Se 4p": 1, "the rest": 7}, "shares_of_the_highest_filled_state_percent": {"O 2p": 98, "the rest": 1}, "shares_of_the_lowest_empty_state_percent": {"V 3d": 67, "O 2p": 22, "H 1s": 2, "Se 4p": 1, "the rest": 9}}, "structure": {"cell": {"a": 6.36, "b": 9.784, "c": 6.654, "beta": 107.19}, "sites": [["K", "2a", 0.185, 0.0035, 0.1781], ["V", "2a", 0.1196, 0.3487, 0.3868], ["H", "2a", 0.0355, 0.1164, 0.6537], ["H", "2a", 0.1809, 0.6194, 0.2698], ["H", "2a", 0.2673, 0.5573, 0.6938], ["H", "2a", 0.3098, 0.4246, 0.8178], ["H", "2a", 0.3914, 0.6843, 0.0844], ["H", "2a", 0.4785, 0.206, 0.6853], ["Se", "2a", 0.42, 0.8535, 0.7329], ["O", "2a", 0.0451, 0.2967, 0.1462], ["O", "2a", 0.0574, 0.5613, 0.2831], ["O", "2a", 0.1687, 0.8765, 0.5642], ["O", "2a", 0.1893, 0.208, 0.5261], ["O", "2a", 0.2038, 0.4664, 0.6964], ["O", "2a", 0.374, 0.7159, 0.2167], ["O", "2a", 0.4255, 0.4084, 0.415], ["O", "2a", 0.4595, 0.692, 0.7906], ["O", "2a", 0.4589, 0.9501, 0.938]], "relaxed_in": "r²SCAN", "starting_structure": "a calculated one from the Materials Project"}, "ground_state": {"method": "r²SCAN", "program": "our DFT code", "energy_above_hull_meV_per_atom": 2, "magnetic_order": "none"}, "notes_on_the_results": {"notes": ["The highest energy at which K 3p holds most of the states is −10.40 eV, and the next band begins 0.65 eV above that."]}, "run_times": {"this_property": ["Our DFT code, r²SCAN single point with density of states (36 atoms, 48 k-points, 486-point k-mesh for the density of states): 1.8 min on 16 vCPUs (AMD EPYC)."]}}